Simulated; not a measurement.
{"material": "La₀.₅Bi₀.₅InO₃/Y₀.₅Bi₀.₅Sc₀.₅In₀.₅O₃ on La₀.₅Bi₀.₅InO₃(001)", "family": "junctions of perovskite oxides", "design": {"substrate": "La0.5Bi0.5InO3", "face": "001", "first": "La0.5Bi0.5InO3", "second": "Y0.5Bi0.5Sc0.5In0.5O3"}, "junction": "La₀.₅Bi₀.₅InO₃/Y₀.₅Bi₀.₅Sc₀.₅In₀.₅O₃ on La₀.₅Bi₀.₅InO₃(001)", "structure": "perovskite", "substrate": "La₀.₅Bi₀.₅InO₃", "face": "(001)", "method": {"program": "dft", "version": "0.2.0 for most permittivities and relaxations of superlattices", "settings": "PAW at 520 eV. Each layer is relaxed in r²SCAN as a strained bulk crystal. Its band edges are those of a dielectric-dependent hybrid, which is PBE0 with its share of exact exchange set once to the inverse of the layer's electronic permittivity in r²SCAN. r²SCAN adds the shifts from a finer k-mesh and from spin–orbit coupling. The potentials at the atoms of an r²SCAN superlattice line up the two layers, whose middles are held while the interfaces relax, and the barriers are the mean of its two interfaces'."}, "check_against_measurements": {"summary": "The barrier for holes was compared with five measured junctions (Schafranek et al., 2011; Treske et al., 2015; Baniecki et al., 2017; Kim et al., 2019; Hoffmann et al., 2026), which are too few for a verdict. Two of the five are photoemission values that their authors think 0.3 and 0.4 eV too small, and two more junctions were left out since laboratories disagree. Its mean error was 0.58 eV in a value, more than the measured values' mean size of 0.34 eV, and 0.43 eV in a change between two junctions, which beats predicting no change (0.73 eV) only through one of the five. Two barriers calculated as 1.1 eV were measured as 0.16 and 0.30 eV, and one calculated as −0.54 eV as 0.15 eV. HSE06, which hadn't been chosen beforehand, did better on the same five, with 0.37 eV in a value and 0.16 eV in a change. The barrier for electrons did worse than predicting no change, with a mean error of 1.2 eV on six junctions, whose values were derived from valence offsets and gaps, or from tunnelling fits that their authors call underestimates (Kim et al., 2017 and 2019; Cho et al., 2021). Alloys and the gaps are unchecked.", "properties": {"barrier for holes": {"bar": "missed, with too few cases, an error in a change of 0.43 eV, against a bar of 0.35 and 0.73 for predicting no change, and an error in a value of 0.58 eV, against a bar of 0.17", "least_change_taken_as_resolved": "0.75 eV"}}, "failed": {"barrier for electrons": "an error in a change of 0.83 eV, against a bar of 0.13 and 0.27 for predicting no change"}}, "warnings": "An alloy is one small ordered cell, the interfaces are undoped, and the atoms don't vibrate. Whether a layer could be grown, or would relax its strain, separate or take another structure, is untested. Each bulk layer keeps a centre of inversion, so a ferroelectric is calculated unpolarised. The superlattice's free planes can polarise. In five junctions with a titanate, barring their moves in the plane changed the r²SCAN line-up by up to 0.05 eV. Relaxed in the DFT code's r²SCAN, eleven alloys' lattice constants lay from 0.1% below to 0.8% above the interpolated ones, so an alloy's strains can be out by that much. Two B cations in equal amounts are in rock-salt order, whose gap may be far from a random alloy's. The layers share an AO plane at one interface and a BO₂ plane at the other, and the barriers are the mean of the two. Those planes leave no charge even where the cations' valences differ, so any electron gas is left out.", "definitions": "The barrier for electrons is the second layer's conduction edge less the first's, and that for holes is the first's valence edge less the second's. Of the four methods, the last is the result, and the only one that the check against measurements speaks of. The substrate only sets the lattice in the plane. Strain is positive under tension, against a lattice that in an alloy is interpolated linearly between calculated ones.", "barriers_from_the_first_layer_into_the_second_eV": {"r²SCAN": {"electrons": 0.136, "holes": 0.074}, "HSE06": {"electrons": 0.192, "holes": 0.06}, "dielectric-dependent hybrid": {"electrons": 0.207, "holes": 0.074}, "that hybrid with spin–orbit coupling": {"electrons": 0.213, "holes": 0.079}}, "calculated_alignment": "between straddling and staggered, as one barrier is under 0.1 eV", "layers": [{"material": "La₀.₅Bi₀.₅InO₃", "is_an_ordered_model_of_an_alloy": true, "strains_along_the_cell_vectors_in_the_plane_percent": [0.0, 0.0], "principal_strains_in_the_plane_percent": [0.0, 0.0], "strain_along_the_growth_percent": 0.21, "mean_bonds_A": {"In–O": 2.177}, "mean_B_O_B_angles_degrees": {"in the plane": 142.4, "across the plane": 140.9}, "electronic_permittivity_r2scan": 5.13, "share_of_exact_exchange": 0.195, "orbitals_of_the_edges_r2scan": {"valence": {"O 2s": 0.005, "O 2p": 0.831, "In 5p": 0.005, "La 5d": 0.011, "Bi 6s": 0.131}, "conduction": {"O 2s": 0.149, "O 2p": 0.158, "In 5s": 0.343, "In 5p": 0.016, "La 6s": 0.065, "La 5d": 0.041, "La 4f": 0.01, "Bi 6s": 0.038, "Bi 6p": 0.175}}, "gap_eV": {"r²SCAN": 3.571, "HSE06": 4.292, "dielectric-dependent hybrid": 4.57, "that hybrid with spin–orbit coupling": 3.988}, "structure_before_relaxing_A": {"symbols": ["O", "O", "O", "O", "O", "O", "O", "O", "O", "O", "O", "O", "In", "In", "In", "In", "La", "Bi", "La", "Bi"], "cell": [[5.815, 0.0, 0.0], [0.0, 5.815, 0.0], [0.0, 0.0, 8.224]], "positions": [[1.308375, 1.599125, -0.205591], [4.215875, 1.308375, 0.205591], [1.599125, 4.506625, -0.205591], [4.506625, 4.215875, 0.205591], [0.290762, 0.0, 2.056], [2.616738, 2.9075, 2.056], [1.308375, 1.599125, 4.317591], [4.215875, 1.308375, 3.906409], [1.599125, 4.506625, 4.317591], [4.506625, 4.215875, 3.906409], [-0.290762, 0.0, 6.168], [3.198262, 2.9075, 6.168], [0.0, 0.0, 0.0], [2.9075, 2.9075, 0.0], [0.0, 0.0, 4.112], [2.9075, 2.9075, 4.112], [2.9075, 0.0, 2.056], [0.0, 2.9075, 2.056], [2.9075, 0.0, 6.168], [0.0, 2.9075, 6.168]]}, "structure_after_relaxing_A": {"symbols": ["O", "O", "O", "O", "O", "O", "O", "O", "O", "O", "O", "O", "In", "In", "In", "In", "La", "Bi", "La", "Bi"], "cell": [[5.815, 0.0, 0.0], [0.0, 5.815, 0.0], [0.0, 0.0, 8.241148]], "positions": [[1.110898, 1.789255, 7.683398], [3.969999, 1.095402, 0.403757], [1.845001, 4.719598, 7.837391], [4.704102, 4.025745, 0.55775], [0.629861, 0.248592, 2.060287], [2.156047, 3.13863, 2.060287], [1.110898, 1.789255, 4.678323], [3.969999, 1.095402, 3.716817], [1.845001, 4.719598, 4.524331], [4.704102, 4.025745, 3.562824], [5.185139, -0.248592, 6.180861], [3.658953, 2.67637, 6.180861], [0.0, -0.0, -0.0], [2.9075, 2.9075, -0.0], [0.0, -0.0, 4.120574], [2.9075, 2.9075, 4.120574], [2.945157, -0.261084, 2.060287], [-0.07226, 2.701823, 2.060287], [2.869843, 0.261084, 6.180861], [0.07226, 3.113177, 6.180861]]}}, {"material": "Y₀.₅Bi₀.₅Sc₀.₅In₀.₅O₃", "is_an_ordered_model_of_an_alloy": true, "strains_along_the_cell_vectors_in_the_plane_percent": [2.29, 2.29], "principal_strains_in_the_plane_percent": [2.29, 2.29], "strain_along_the_growth_percent": -2.15, "mean_bonds_A": {"In–O": 2.193, "Sc–O": 2.129}, "mean_B_O_B_angles_degrees": {"in the plane": 141.3, "across the plane": 135.5}, "electronic_permittivity_r2scan": 5.07, "share_of_exact_exchange": 0.197, "orbitals_of_the_edges_r2scan": {"valence": {"O 2s": 0.005, "O 2p": 0.815, "Sc 3d": 0.016, "Y 4d": 0.013, "Bi 6s": 0.13, "Bi 6p": 0.013}, "conduction": {"O 2s": 0.122, "O 2p": 0.15, "In 5s": 0.115, "Sc 4s": 0.015, "Sc 3d": 0.165, "Y 4d": 0.049, "Bi 6p": 0.38}}, "gap_eV": {"r²SCAN": 3.781, "HSE06": 4.545, "dielectric-dependent hybrid": 4.851, "that hybrid with spin–orbit coupling": 4.28}, "structure_before_relaxing_A": {"symbols": ["O", "O", "O", "O", "O", "O", "O", "O", "O", "O", "O", "O", "In", "Sc", "Sc", "In", "Y", "Bi", "Y", "Bi"], "cell": [[5.815, 0.0, 0.0], [0.0, 5.815, 0.0], [0.0, 0.0, 7.930681]], "positions": [[1.308375, 1.599125, -0.198287], [4.215875, 1.308375, 0.198287], [1.599125, 4.506625, -0.198287], [4.506625, 4.215875, 0.198287], [0.290721, 0.0, 1.98267], [2.616779, 2.9075, 1.98267], [1.308375, 1.599125, 4.163627], [4.215875, 1.308375, 3.767054], [1.599125, 4.506625, 4.163627], [4.506625, 4.215875, 3.767054], [-0.290721, 0.0, 5.948011], [3.198221, 2.9075, 5.948011], [0.0, 0.0, 0.0], [2.9075, 2.9075, 0.0], [0.0, 0.0, 3.96534], [2.9075, 2.9075, 3.96534], [2.9075, 0.0, 1.98267], [0.0, 2.9075, 1.98267], [2.9075, 0.0, 5.948011], [0.0, 2.9075, 5.948011]]}, "structure_after_relaxing_A": {"symbols": ["O", "O", "O", "O", "O", "O", "O", "O", "O", "O", "O", "O", "In", "Sc", "Sc", "In", "Y", "Bi", "Y", "Bi"], "cell": [[5.815, 0.0, 0.0], [0.0, 5.815, 0.0], [0.026866, -0.022046, 7.866212]], "positions": [[1.184931, 1.777456, 7.33716], [3.90086, 1.08262, 0.458229], [1.941007, 4.710335, 7.407982], [4.656936, 4.015499, 0.529052], [0.768915, 0.207923, 1.987945], [2.183065, 3.268794, 1.947085], [1.097329, 1.756243, 4.44793], [3.977641, 1.018485, 3.482871], [1.864226, 4.774469, 4.383341], [4.744537, 4.036712, 3.418281], [5.072952, -0.229969, 5.878266], [3.658801, 2.524161, 5.919127], [-0.0, 0.0, 0.0], [2.9075, 2.9075, 0.0], [0.013433, -0.011023, 3.933106], [2.920933, 2.896477, 3.933106], [2.932838, -0.304462, 1.963732], [-0.05821, 2.69345, 1.965646], [2.909029, 0.282417, 5.902479], [0.085076, 3.099505, 5.900565]]}}], "superlattice": {"thicknesses_A": {"La₀.₅Bi₀.₅InO₃": 22.7, "Y₀.₅Bi₀.₅Sc₀.₅In₀.₅O₃": 25.6}, "atoms_held": [1, 3, 6, 8, 11, 14, 17, 20, 23, 26, 29, 31, 34, 36, 39, 42, 45, 48, 51, 53, 56, 59, 63, 66, 70, 73, 76, 79, 82, 85, 89, 92, 95, 98, 102, 105, 108, 111, 115, 118], "structure_before_relaxing_A": {"symbols": ["O", "O", "O", "O", "O", "O", "O", "O", "O", "O", "O", "O", "O", "O", "O", "O", "O", "O", "O", "O", "O", "O", "O", "O", "O", "O", "O", "O", "O", "O", "O", "O", "O", "In", "In", "In", "In", "In", "In", "In", "In", "In", "In", "In", "La", "La", "La", "Bi", "Bi", "Bi", "La", "La", "Bi", "Bi", "Bi", "O", "O", "O", "O", "O", "O", "O", "O", "O", "O", "O", "O", "O", "O", "O", "O", "O", "O", "O", "O", "O", "O", "O", "O", "O", "O", "O", "O", "O", "O", "O", "O", "O", "O", "O", "O", "O", "O", "O", "In", "In", "In", "Sc", "Sc", "Sc", "Sc", "Sc", "Sc", "Sc", "In", "In", "In", "Y", "Y", "Y", "Bi", "Bi", "Bi", "Y", "Y", "Y", "Y", "Bi", "Bi", "Bi"], "cell": [[5.815, 0.0, 0.0], [0.0, 5.815, 0.0], [0.087314, -0.07165, 48.228346]], "positions": [[1.198213, 1.717606, 47.670596], [1.110898, 1.789255, 7.683398], [1.110898, 1.789255, 15.924546], [3.969999, 1.095402, 8.644905], [3.969999, 1.095402, 16.886053], [1.932316, 4.647948, 47.824589], [1.845001, 4.719598, 7.837391], [1.845001, 4.719598, 16.078539], [4.704102, 4.025745, 8.798898], [4.704102, 4.025745, 17.040046], [0.629861, 0.248592, 2.060287], [0.629861, 0.248592, 10.301435], [0.629861, 0.248592, 18.542583], [2.156047, 3.13863, 2.060287], [2.156047, 3.13863, 10.301435], [2.156047, 3.13863, 18.542583], [1.110898, 1.789255, 4.678323], [1.110898, 1.789255, 12.919471], [1.110898, 1.789255, 21.160619], [3.969999, 1.095402, 3.716817], [3.969999, 1.095402, 11.957965], [3.969999, 1.095402, 20.199113], [1.845001, 4.719598, 4.524331], [1.845001, 4.719598, 12.765479], [1.845001, 4.719598, 21.006627], [4.704102, 4.025745, 3.562824], [4.704102, 4.025745, 11.803972], [4.704102, 4.025745, 20.04512], [5.185139, 5.566408, 6.180861], [5.185139, 5.566408, 14.422009], [3.658953, 2.67637, 6.180861], [3.658953, 2.67637, 14.422009], [3.658953, 2.67637, 22.663157], [0.0, 0.0, 0.0], [5.815, 0.0, 8.241148], [5.815, 0.0, 16.482296], [2.9075, 2.9075, 8.241148], [2.9075, 2.9075, 16.482296], [5.815, 0.0, 4.120574], [5.815, 0.0, 12.361722], [5.815, 0.0, 20.60287], [2.9075, 2.9075, 4.120574], [2.9075, 2.9075, 12.361722], [2.9075, 2.9075, 20.60287], [2.945157, 5.553916, 2.060287], [2.945157, 5.553916, 10.301435], [2.945157, 5.553916, 18.542583], [5.74274, 2.701823, 2.060287], [5.74274, 2.701823, 10.301435], [5.74274, 2.701823, 18.542583], [2.869843, 0.261084, 6.180861], [2.869843, 0.261084, 14.422009], [0.07226, 3.113177, 6.180861], [0.07226, 3.113177, 14.422009], [0.07226, 3.113177, 22.663157], [1.164781, 1.79399, 24.100658], [1.191647, 1.771944, 31.96687], [1.218513, 1.749898, 39.833082], [3.907576, 1.077108, 25.087939], [3.934442, 1.055062, 32.954151], [3.961308, 1.033016, 40.820363], [3.90086, 1.08262, 0.458229], [1.920857, 4.726869, 24.17148], [1.947723, 4.704823, 32.037692], [1.974589, 4.682777, 39.903904], [4.663652, 4.009987, 25.158762], [4.690518, 3.987941, 33.024974], [4.717384, 3.965895, 40.891186], [4.656936, 4.015499, 0.529052], [0.775631, 0.202411, 26.617655], [0.802497, 0.180365, 34.483867], [0.829363, 0.158319, 42.350079], [2.189781, 3.263282, 26.576795], [2.216647, 3.241236, 34.443007], [2.243513, 3.21919, 42.309219], [1.104045, 1.750731, 29.07764], [1.130911, 1.728685, 36.943852], [1.157777, 1.706639, 44.810064], [3.984357, 1.012973, 28.112581], [4.011223, 0.990927, 35.978793], [4.038089, 0.968881, 43.845005], [1.870942, 4.768957, 29.013051], [1.897808, 4.746911, 36.879263], [1.924674, 4.724865, 44.745475], [4.751253, 4.0312, 28.047991], [4.778119, 4.009154, 35.914203], [4.804985, 3.987108, 43.780415], [5.052802, 5.601565, 22.641764], [5.079668, 5.579519, 30.507976], [5.106534, 5.557473, 38.374188], [5.1334, 5.535427, 46.2404], [3.665517, 2.518649, 30.548837], [3.692383, 2.496603, 38.415049], [3.719249, 2.474557, 46.281261], [5.821716, -0.005512, 24.62971], [5.848582, -0.027558, 32.495922], [5.875448, -0.049604, 40.362134], [2.914216, 2.901988, 24.62971], [2.941082, 2.879942, 32.495922], [2.967948, 2.857896, 40.362134], [2.9075, 2.9075, 0.0], [5.835149, -0.016535, 28.562816], [5.862015, -0.038581, 36.429028], [5.888881, -0.060627, 44.29524], [2.927649, 2.890965, 28.562816], [2.954515, 2.868919, 36.429028], [2.981381, 2.846873, 44.29524], [2.939554, 5.505026, 26.593442], [2.96642, 5.48298, 34.459654], [2.993286, 5.460934, 42.325866], [5.763506, 2.687938, 26.595356], [5.790372, 2.665892, 34.461568], [5.817238, 2.643846, 42.32778], [2.888879, 0.298951, 22.665977], [2.915745, 0.276905, 30.532189], [2.942611, 0.254859, 38.398401], [2.969477, 0.232813, 46.264613], [0.091792, 3.093993, 30.530275], [0.118658, 3.071947, 38.396487], [0.145524, 3.049901, 46.262699]]}, "structure_after_relaxing_A": {"symbols": ["O", "O", "O", "O", "O", "O", "O", "O", "O", "O", "O", "O", "O", "O", "O", "O", "O", "O", "O", "O", "O", "O", "O", "O", "O", "O", "O", "O", "O", "O", "O", "O", "O", "In", "In", "In", "In", "In", "In", "In", "In", "In", "In", "In", "La", "La", "La", "Bi", "Bi", "Bi", "La", "La", "Bi", "Bi", "Bi", "O", "O", "O", "O", "O", "O", "O", "O", "O", "O", "O", "O", "O", "O", "O", "O", "O", "O", "O", "O", "O", "O", "O", "O", "O", "O", "O", "O", "O", "O", "O", "O", "O", "O", "O", "O", "O", "O", "O", "In", "In", "In", "Sc", "Sc", "Sc", "Sc", "Sc", "Sc", "Sc", "In", "In", "In", "Y", "Y", "Y", "Bi", "Bi", "Bi", "Y", "Y", "Y", "Y", "Bi", "Bi", "Bi"], "cell": [[5.815, 0.0, 0.0], [0.0, 5.815, 0.0], [0.087314, -0.07165, 48.228346]], "positions": [[1.308968, 1.684721, 47.700895], [1.110898, 1.789255, 7.683398], [1.1099, 1.788799, 15.933624], [3.969999, 1.095402, 8.644905], [3.972086, 1.098854, 16.885275], [2.017724, 4.660976, 47.801403], [1.845001, 4.719598, 7.837391], [1.834301, 4.710111, 16.071798], [4.704102, 4.025745, 8.798898], [4.684704, 4.039846, 17.064901], [0.635445, 0.221327, 2.058698], [0.629861, 0.248592, 10.301435], [0.649605, 0.235985, 18.554497], [2.195936, 3.133283, 2.019752], [2.156047, 3.13863, 10.301435], [2.166754, 3.147752, 18.578783], [1.113635, 1.789567, 4.668319], [1.110898, 1.789255, 12.919471], [1.194701, 1.731311, 21.22364], [3.986108, 1.104398, 3.712904], [3.969999, 1.095402, 11.957965], [4.039936, 1.132886, 20.1409], [1.848705, 4.719868, 4.520399], [1.845001, 4.719598, 12.765479], [1.937404, 4.776747, 21.077785], [4.701483, 4.027718, 3.551358], [4.704102, 4.025745, 11.803972], [4.786598, 3.983413, 20.088593], [5.187296, 5.563725, 6.178899], [5.185139, 5.566408, 14.422009], [3.656777, 2.676863, 6.175544], [3.658953, 2.67637, 14.422009], [3.662125, 2.535048, 22.655505], [0.017631, -0.004446, 0.008952], [5.815, 0.0, 8.241148], [5.816479, -0.004117, 16.489628], [2.9075, 2.9075, 8.241148], [2.902731, 2.91064, 16.496166], [5.819562, -0.005249, 4.118896], [5.815, 0.0, 12.361722], [5.841831, -0.005865, 20.623252], [2.904513, 2.910213, 4.102266], [2.9075, 2.9075, 12.361722], [2.939469, 2.921192, 20.628614], [2.956778, 5.567114, 2.043588], [2.945157, 5.553916, 10.301435], [2.958461, 5.566935, 18.565594], [5.739358, 2.695079, 2.067428], [5.74274, 2.701823, 10.301435], [5.737383, 2.682922, 18.533033], [2.87149, 0.261593, 6.177675], [2.869843, 0.261084, 14.422009], [0.069822, 3.109142, 6.178671], [0.07226, 3.113177, 14.422009], [0.072515, 3.091975, 22.603871], [1.143286, 1.799256, 24.0869], [1.191647, 1.771944, 31.96687], [1.219531, 1.749699, 39.834657], [3.884463, 1.064661, 25.054525], [3.934442, 1.055062, 32.954151], [3.962155, 1.034208, 40.83101], [4.006864, 1.158328, 0.452169], [1.89842, 4.718196, 24.133283], [1.947723, 4.704823, 32.037692], [1.976604, 4.684031, 39.907145], [4.649466, 4.01276, 25.148433], [4.690518, 3.987941, 33.024974], [4.72309, 3.961262, 40.887473], [4.708077, 3.990265, 0.540935], [0.767918, 0.199538, 26.596789], [0.802497, 0.180365, 34.483867], [0.82209, 0.156924, 42.359572], [2.189997, 3.263079, 26.557125], [2.216647, 3.241236, 34.443007], [2.238081, 3.221331, 42.314502], [1.106416, 1.748762, 29.068028], [1.130911, 1.728685, 36.943852], [1.141499, 1.709906, 44.817991], [3.985291, 1.011999, 28.096374], [4.011223, 0.990927, 35.978793], [4.010521, 0.958012, 43.875432], [1.877066, 4.77063, 28.996954], [1.897808, 4.746911, 36.879263], [1.905989, 4.720502, 44.764261], [4.758065, 4.025006, 28.040307], [4.778119, 4.009154, 35.914203], [4.786152, 3.994834, 43.773657], [5.023939, 5.565356, 22.615627], [5.081952, 5.580447, 30.500808], [5.106534, 5.557473, 38.374188], [5.128288, 5.52002, 46.254141], [3.664694, 2.51698, 30.542259], [3.692383, 2.496603, 38.415049], [3.720382, 2.485468, 46.288568], [5.806767, -0.012414, 24.603326], [5.848582, -0.027558, 32.495922], [5.875413, -0.048713, 40.366341], [2.918254, 2.90704, 24.599383], [2.941082, 2.879942, 32.495922], [2.968742, 2.858894, 40.364844], [2.926624, 2.913461, 0.025894], [5.834409, -0.01836, 28.549935], [5.862015, -0.038581, 36.429028], [5.878243, -0.067092, 44.30859], [2.930792, 2.889471, 28.550159], [2.954515, 2.868919, 36.429028], [2.97298, 2.851718, 44.306339], [2.934821, 5.505792, 26.583113], [2.96642, 5.48298, 34.459654], [2.988859, 5.462508, 42.333313], [5.770943, 2.690983, 26.573556], [5.790372, 2.665892, 34.461568], [5.816241, 2.648525, 42.336314], [2.864743, 0.309574, 22.65927], [2.915323, 0.27476, 30.526658], [2.942611, 0.254859, 38.398401], [2.964327, 0.242563, 46.254194], [0.090949, 3.090112, 30.522536], [0.118658, 3.071947, 38.396487], [0.14656, 3.031964, 46.308156]]}}, "run_times": ["r²SCAN relaxation of a strained layer in the DFT code, 4 runs (20 atoms): 72 to 173 s each on 16 vCPUs (Intel Xeon).", "r²SCAN bands and permittivity of a strained layer in the DFT code, 2 runs (20 atoms): 84 to 88 s each on 16 vCPUs (AMD EPYC).", "r²SCAN, HSE06, dielectric-dependent hybrid and spin–orbit levels of a strained layer in the DFT code, 2 runs (20 atoms): 158 to 339 s each on 16 vCPUs (AMD EPYC, Intel Xeon).", "r²SCAN relaxation of the superlattice (120 atoms): 492 s on 16 vCPUs (Intel Xeon)."]}